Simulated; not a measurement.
{"formula": "La4PtAu", "space_group": "P2_1/m", "property": "electric field gradients and quadrupole couplings", "method": {"name": "r²SCAN", "program": "dft", "known_error": "These runs use the DFT code's usual PAW data, as the ground state did."}, "notes": ["The gradients are for atoms at rest. Vzz is the tensor's principal value of largest size. A coupling is the size of eQVzz/h, for the isotope's tabulated quadrupole moment Q (Stone, IAEA, INDC(NDS)-0833, 2021). A site's number counts its element's sites in the structure's order.", "Spin–orbit coupling is left out, which can move the gradients at and beside Pt and Au. In our tests it moved some heavy elements' by next to nothing, and Bi's in Bi₂Se₃ by over half.", "At La1, La2, La3 and Pt, a coarser mesh of k-points may change the gradient by up to a quarter, or by 0.04 × 10²¹ V/m² where it is small.", "We haven't compared a gradient at Pt with measurement, so the known error doesn't cover it.", "The gradients are those of the magnetic state, whose order, uneven filling of the orbitals or slight distortion can give a site a gradient or an asymmetry that the structure's symmetry forbids. Where it makes a site's atoms differ, the largest is given. An NQR line leaves out the hyperfine field of that order, which would split it."], "caution": "The crystal's structure or ground state is in some doubt; see the notes after the results.", "structure": {"cell": {"a": 6.667, "b": 7.353, "c": 8.121, "beta": 107.91}, "sites": [["La", "2e", 0.0675, 0.25, 0.4012], ["La", "2e", 0.0686, 0.25, 0.8825], ["La", "4f", 0.4945, 0.0018, 0.2596], ["Pt", "2e", 0.7229, 0.25, 0.5554], ["Au", "2e", 0.7192, 0.25, 0.0556]], "relaxed_in": "r²SCAN", "starting_structure": "a calculated one from the Alexandria database"}, "values": {"sites": {"La1": {"Vzz_1e21_V_per_m2": 3.19, "asymmetry": 0.69, "isotope": "139La", "quadrupole_coupling_size_MHz": 15.9, "highest_NQR_line_MHz": 3.23}, "La2": {"Vzz_1e21_V_per_m2": 3.4, "asymmetry": 0.78, "isotope": "139La", "quadrupole_coupling_size_MHz": 16.9, "highest_NQR_line_MHz": 3.39}, "La3": {"Vzz_1e21_V_per_m2": 14.5, "asymmetry": 0.04, "isotope": "139La", "quadrupole_coupling_size_MHz": 72.0, "highest_NQR_line_MHz": 15.4}, "Pt": {"Vzz_1e21_V_per_m2": 30.1, "asymmetry": 0.58}, "Au": {"Vzz_1e21_V_per_m2": 29.4, "asymmetry": 0.43, "Vzz_axis": "along c", "isotope": "197Au", "quadrupole_coupling_size_MHz": 389, "highest_NQR_line_MHz": 200}}}, "ground_state": {"method": "r²SCAN", "program": "dft", "energy_above_hull_meV_per_atom": 36, "magnetic_order": "antiferromagnetic"}, "notes_on_the_results": {"notes": ["The gradient at Pt is what is left of large parts that cancel.", "The gradient at Au is less sure than the known error says. Those of linear gold(I) were 11 to 38% too small, and those of square-planar gold(III) up to 1.9 mm/s off, most of all where the measured one is near zero.", "The remaining notes are on the crystal's structure and ground state.", "Only some starts reach its moments, and DFT often gives such a metal moments that the real one lacks, so this one's may not be real."]}, "run_times": {"this_property": ["r²SCAN single point with electric field gradients (12 atoms, 480 k-points, spin-polarised): 14 min on 16 vCPUs (Intel Xeon).", "r²SCAN single point with electric field gradients on a coarser k-mesh as a check (12 atoms, 252 k-points, spin-polarised): 4.7 min on 16 vCPUs (Intel Xeon).", "Together these used 4.9 vCPU-hours."]}}